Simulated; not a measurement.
{"series": "AlH2Br* → AlHBr* + H*, on the clean faces of conductors", "what_changes": "the face", "about": "These values are gathered from the members' own records, and the series may have further members that aren't given here. A pair of members is compared in the methods that have both. The methods disagree on it if two put it in opposite orders, each by more than any stated margin, and it's otherwise too close to tell if one is within that margin. Signs are counted likewise. A percentage is null where the mean size is within the margin. Agreement between methods doesn't show that they're right.", "quantities": [{"quantity": "the reaction's energy, in eV", "methods_and_checks": ["Plane-wave PAW DFT. rev-vdW-DF2 made the structures and vibrations, from starts that learned potentials proposed, and r²SCAN+rVV10, optB88-vdW and RPBE are single points on those structures. optB88-vdW is close kin to rev-vdW-DF2, so their agreement shows little, and RPBE has no dispersion, so it binds large fragments too weakly. A star marks what is adsorbed. Each fragment is alone in its cell on a clean face, where a film that grows is crowded and rough. Energies are electronic, with no zero-point energy unless they say so. Against 9 binding energies of H, O and small molecules on Ru, Rh and Ir, derived from measurements, the mean absolute error was 0.33 eV (29% of the mean size) in rev-vdW-DF2, 0.49 (43%) in r²SCAN+rVV10, 0.33 (29%) in optB88-vdW and 0.29 (25%) in RPBE. In rev-vdW-DF2, all of them were too strong. RPBE's error is mostly that of NH₃ and two alkanes, which it binds too weakly or not at all. In rev-vdW-DF2, 7 differences between them of over 0.2 eV (0.61 on average) were 25% off, and 100% had the right sign. So rev-vdW-DF2 missed our pass mark (0.2 eV and 25%, with differences under 50% off and 85% right in sign). Trends between faces are barely tested. No measured case had a halogen, a precursor or a large ligand, or was on Mo or a compound. In all 26 whole reactions that were checked against tabulated enthalpies (of metal halides, carbonyls and RuO₄), all four methods put the way from the gaseous precursor to the film too far uphill, by a mean 1.6 to 1.9 eV a molecule (47% to 57% of the mean size). Their spread doesn't show this error, and how it's shared among the steps is unknown."], "members": [{"member": "Al₃Sc(111)", "rev-vdW-DF2": -0.48, "r²SCAN+rVV10": -0.52, "optB88-vdW": -0.45, "RPBE": -0.55}, {"member": "Al₃Ta(110)", "rev-vdW-DF2": 0.7, "r²SCAN+rVV10": 0.77, "optB88-vdW": 0.72, "RPBE": 0.67}, {"member": "Al₃Ti(110)", "rev-vdW-DF2": 0.04, "r²SCAN+rVV10": 0.06, "optB88-vdW": 0.08, "RPBE": 0.1}, {"member": "D0₂₃-ZrAl₃(110)", "rev-vdW-DF2": 0.18, "r²SCAN+rVV10": 0.23, "optB88-vdW": 0.22, "RPBE": 0.16}, {"member": "Mo(110)", "note": "AlHBr* is 0.15 eV higher in rev-vdW-DF2 in the lowest pose found with no bond past the usual limit.", "rev-vdW-DF2": -0.24, "r²SCAN+rVV10": -0.24, "optB88-vdW": -0.19, "RPBE": 0.09}, {"member": "W(110)", "rev-vdW-DF2": -0.19, "r²SCAN+rVV10": -0.24, "optB88-vdW": -0.15, "RPBE": -0.19}, {"member": "γ-TiAl(110)", "note": "AlH2Br* is 0.13 eV higher in rev-vdW-DF2 in the lowest pose found with no bond past the usual limit.", "rev-vdW-DF2": -0.27, "r²SCAN+rVV10": -0.32, "optB88-vdW": -0.26, "RPBE": -0.3}], "agreement": {"margin": 0.05, "all methods but RPBE": {"on_each_member's_sign": {"agree": 6, "disagree": 0, "too_close_to_tell": 1}, "on_each_pair's_order": {"agree": 19, "disagree": 0, "too_close_to_tell": 2}}, "all methods": {"on_each_member's_sign": {"agree": 5, "disagree": 1, "too_close_to_tell": 1}, "on_each_pair's_order": {"agree": 18, "disagree": 0, "too_close_to_tell": 3}}, "r²SCAN+rVV10 against rev-vdW-DF2": {"on_each_member's_sign": {"agree": 6, "disagree": 0, "too_close_to_tell": 1}, "on_each_pair's_order": {"agree": 19, "disagree": 0, "too_close_to_tell": 2}, "mean_difference": 0.0, "mean_absolute_difference_as_percent_of_the_mean_size": 13.3, "mean_absolute_difference_in_changes_between_members_as_percent_of_their_mean_size": 13.1}, "optB88-vdW against rev-vdW-DF2": {"on_each_member's_sign": {"agree": 6, "disagree": 0, "too_close_to_tell": 1}, "on_each_pair's_order": {"agree": 19, "disagree": 0, "too_close_to_tell": 2}, "mean_difference": 0.0329, "mean_absolute_difference_as_percent_of_the_mean_size": 11.0, "mean_absolute_difference_in_changes_between_members_as_percent_of_their_mean_size": 3.6}, "RPBE against rev-vdW-DF2": {"on_each_member's_sign": {"agree": 5, "disagree": 1, "too_close_to_tell": 1}, "on_each_pair's_order": {"agree": 18, "disagree": 0, "too_close_to_tell": 3}, "mean_difference": 0.0343, "mean_absolute_difference_as_percent_of_the_mean_size": 25.7, "mean_absolute_difference_in_changes_between_members_as_percent_of_their_mean_size": 29.9}}}, {"quantity": "the barrier, as the rise from the reactants to the highest of them, the top and the products, in eV", "methods_and_checks": ["Plane-wave PAW DFT. rev-vdW-DF2 made the structures and vibrations, from starts that learned potentials proposed, and r²SCAN+rVV10, optB88-vdW and RPBE are single points on those structures. optB88-vdW is close kin to rev-vdW-DF2, so their agreement shows little, and RPBE has no dispersion, so it binds large fragments too weakly. A star marks what is adsorbed. Each fragment is alone in its cell on a clean face, where a film that grows is crowded and rough. Energies are electronic, with no zero-point energy unless they say so. Against 15 barriers of small molecules on Ru, Rh, Ir and NiAl, derived from measurements (three are those of functionals that match molecular beams, one of them RPBE), the mean absolute error was 0.41 eV (46% of the mean size) in rev-vdW-DF2, 0.50 (55%) in r²SCAN+rVV10, 0.35 (39%) in optB88-vdW and 0.16 (18%) in RPBE. On average rev-vdW-DF2 put the 7 from the gas 0.56 eV (77%) too low, the 5 splittings on the surface 0.29 eV (31%) too low and the 3 recombinations 0.28 eV (22%) too high. In rev-vdW-DF2, 29 differences between them of over 0.2 eV (0.87 on average) were 58% off, and 86% had the right sign. So rev-vdW-DF2 missed our pass mark (0.2 eV and 25%, with differences under 50% off and 85% right in sign). RPBE met it. Trends between faces are barely tested. No measured case had a halogen, a precursor or a large ligand, or was on Mo or a silicide. In all 26 whole reactions that were checked against tabulated enthalpies (of metal halides, carbonyls and RuO₄), all four methods put the way from the gaseous precursor to the film too far uphill, by a mean 1.6 to 1.9 eV a molecule (47% to 57% of the mean size). Their spread doesn't show this error, and how it's shared among the steps is unknown."], "members": [{"member": "Al₃Sc(111)", "rev-vdW-DF2": 0.02, "r²SCAN+rVV10": 0.0, "optB88-vdW": 0.04, "RPBE": 0.01}, {"member": "Al₃Ta(110)", "rev-vdW-DF2": 0.7, "r²SCAN+rVV10": 0.77, "optB88-vdW": 0.72, "RPBE": 0.67}, {"member": "Al₃Ti(110)", "r²SCAN+rVV10": 0.44, "optB88-vdW": 0.43, "RPBE": 0.4}, {"member": "D0₂₃-ZrAl₃(110)", "rev-vdW-DF2": 0.35, "r²SCAN+rVV10": 0.42, "optB88-vdW": 0.37, "RPBE": 0.34}, {"member": "Mo(110)", "note": "AlHBr* is 0.15 eV higher in rev-vdW-DF2 in the lowest pose found with no bond past the usual limit.", "rev-vdW-DF2": 0.02, "r²SCAN+rVV10": 0.02, "optB88-vdW": 0.04, "RPBE": 0.09}, {"member": "W(110)", "rev-vdW-DF2": 0.02, "r²SCAN+rVV10": 0.01, "optB88-vdW": 0.03, "RPBE": 0.03}, {"member": "γ-TiAl(110)", "note": "AlH2Br* is 0.13 eV higher in rev-vdW-DF2 in the lowest pose found with no bond past the usual limit.", "rev-vdW-DF2": 0.15, "r²SCAN+rVV10": 0.14, "optB88-vdW": 0.16, "RPBE": 0.14}]}]}